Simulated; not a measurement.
{"formula": "CsSr(N3)3", "space_group": "C2/c", "property": "phonon spectrum", "method": {"name": "harmonic phonons by finite displacements in r²SCAN", "program": "The DFT code for the forces and phonopy 4.13 for the dynamical matrices, with our own scripts for the force constants, their interpolation and the sums", "known_error": "In our tests of r²SCAN on insulators without moments, the highest optical frequency at Γ, without any longitudinal shift, was typically 1.3% from the measured one (91 crystals) and the entropy at 298 K 1.2% (62), with nine in ten within about 6 and 4%, but one soft polar mode was 30% too low. Those tests had phonopy's usual interpolation, and not this one, which hasn't been tested against measurement. It's least sure for the softest sound waves, which it can make too stiff or too soft, and so for the displacements, above all in layers, chains or molecules."}, "notes": ["The force constants are from frozen waves at 6 distinct wavevectors, on a superlattice that is at least 13 Å across.", "The LO–TO splitting is from Born charges and ε∞ found by perturbation theory with r²SCAN.", "The optical frequencies at Γ are without the shift of the longitudinal modes.", "The sums over the modes are given whether or not the crystal survives to each temperature, and leave out anharmonicity and thermal expansion.", "An instability between the calculated wavevectors could be missed, as could a weak one to a uniform strain.", "The Debye temperature is that of a Debye spectrum with the same mean frequency, and can lie far from the usual one, which rests on the sound waves.", "Wavevectors q are in the reciprocal axes of the conventional cell. After ≡ comes the shortest equivalent one.", "The remaining notes are on the crystal's structure and ground state.", "r²SCAN makes azides too stable beside N₂. So an azide can seem stable though the real one would release energy by giving off N₂.", "The gap in r²SCAN is typically 20 to 30% too narrow, by our tests."], "values": {"has_imaginary_modes": false, "highest_frequency_cm-1": 2240, "optical_frequencies_at_gamma_cm-1": [44, 46, 50, 56, 67, 81, 83, 95, 101, 109, 110, 111, 112, 116, 121, 129, 130, 130, 148, 149, 154, 155, 157, 164, 171, 181, 182, 182, 193, 194, 199, 199, 202, 205, 211, 232, 237, 240, 267, 642, 643, 644, 645, 645, 647, 654, 654, 664, 664, 668, 670, 1387, 1387, 1390, 1390, 1393, 1393, 2127, 2135, 2146, 2147, 2150, 2169], "highest_longitudinal_frequency_at_gamma_cm-1": 2239, "frequencies_at_zone_boundary_cm-1": {"q = (1/2, 1/2, 1/2)": [34, 44, 44, 49, 53, 53, 66, 69, 83, 84, 87, 96, 103, 112, 112, 119, 122, 124, 128, 135, 143, 147, 152, 153, 161, 165, 171, 171, 177, 178, 189, 190, 191, 198, 199, 207, 213, 214, 232, 234, 244, 266, 642, 643, 645, 645, 646, 647, 654, 654, 664, 664, 669, 670, 1387, 1387, 1390, 1392, 1392, 1393, 2122, 2123, 2147, 2155, 2171, 2201], "q = (1, 0, 0) ≡ (0, 1, 0)": [35, 43, 48, 53, 55, 61, 70, 82, 85, 86, 95, 96, 98, 105, 111, 116, 116, 120, 136, 138, 143, 146, 154, 159, 162, 166, 166, 170, 182, 182, 182, 188, 189, 202, 204, 207, 211, 212, 232, 239, 242, 261, 643, 643, 644, 645, 646, 647, 654, 654, 664, 665, 668, 670, 1387, 1387, 1392, 1392, 1392, 1392, 2124, 2128, 2130, 2136, 2154, 2240], "q = (0, 0, 1/2)": [35, 35, 40, 40, 57, 57, 70, 70, 78, 78, 89, 89, 102, 102, 114, 114, 119, 119, 127, 127, 145, 145, 157, 157, 160, 160, 171, 171, 181, 181, 186, 186, 197, 197, 202, 202, 217, 217, 230, 230, 263, 263, 643, 643, 645, 645, 647, 647, 654, 654, 664, 664, 670, 670, 1387, 1387, 1390, 1390, 1393, 1393, 2129, 2129, 2150, 2150, 2166, 2166], "q = (1/2, 1/2, 0)": [38, 42, 47, 48, 53, 56, 74, 75, 82, 90, 91, 95, 96, 104, 116, 117, 120, 122, 129, 136, 147, 149, 153, 153, 158, 163, 167, 169, 172, 180, 183, 186, 193, 197, 203, 205, 210, 216, 227, 246, 248, 264, 642, 644, 644, 645, 646, 647, 653, 655, 663, 664, 668, 671, 1387, 1387, 1390, 1392, 1392, 1393, 2118, 2122, 2142, 2151, 2185, 2196], "q = (1, 0, 1/2)": [40, 40, 47, 47, 64, 64, 77, 77, 88, 88, 94, 94, 106, 106, 118, 118, 124, 124, 132, 132, 145, 145, 152, 152, 163, 163, 167, 167, 173, 173, 188, 188, 192, 192, 204, 204, 211, 211, 243, 243, 248, 248, 643, 643, 645, 645, 646, 646, 654, 654, 664, 664, 670, 670, 1387, 1387, 1392, 1392, 1392, 1392, 2127, 2127, 2133, 2133, 2200, 2200]}, "dispersion_cm-1": {"(ζ, 0, 0)": {"ζ = 0": [0, 0, 0, 44, 50, 53, 56, 67, 82, 83, 95, 101, 109, 110, 111, 116, 121, 128, 130, 131, 133, 148, 149, 155, 157, 161, 169, 171, 182, 183, 193, 194, 198, 199, 199, 202, 205, 211, 232, 237, 249, 267, 642, 644, 645, 645, 645, 647, 654, 657, 664, 664, 668, 670, 1387, 1387, 1390, 1390, 1393, 1393, 2127, 2145, 2146, 2147, 2151, 2169], "ζ = 1/2*": [33, 41, 41, 45, 53, 61, 74, 79, 82, 83, 88, 98, 106, 108, 115, 117, 123, 125, 133, 136, 137, 146, 150, 151, 154, 165, 168, 170, 179, 181, 183, 186, 192, 195, 204, 205, 210, 212, 234, 235, 253, 263, 642, 644, 644, 645, 646, 647, 653, 655, 663, 665, 668, 671, 1387, 1387, 1391, 1391, 1392, 1392, 2118, 2122, 2141, 2155, 2157, 2204], "ζ = 1": [35, 43, 48, 53, 55, 61, 70, 82, 85, 86, 95, 96, 98, 105, 111, 116, 116, 120, 136, 138, 143, 146, 154, 159, 162, 166, 166, 170, 182, 182, 182, 188, 189, 202, 204, 207, 211, 212, 232, 239, 242, 261, 643, 643, 644, 645, 646, 647, 654, 654, 664, 665, 668, 670, 1387, 1387, 1392, 1392, 1392, 1392, 2124, 2128, 2130, 2136, 2154, 2240]}, "(0, ζ, 0)": {"ζ = 0": [0, 0, 0, 44, 46, 50, 58, 67, 81, 84, 95, 101, 109, 110, 112, 112, 116, 125, 129, 130, 131, 149, 154, 155, 157, 163, 164, 171, 181, 182, 193, 194, 199, 199, 202, 205, 211, 232, 234, 237, 240, 267, 643, 643, 644, 645, 645, 647, 654, 654, 664, 664, 668, 670, 1387, 1387, 1390, 1390, 1393, 1393, 2127, 2135, 2147, 2150, 2150, 2239], "ζ = 1/2*": [29, 39, 45, 49, 50, 55, 65, 78, 87, 89, 96, 98, 103, 108, 108, 115, 119, 125, 126, 134, 134, 148, 150, 154, 159, 166, 168, 171, 177, 186, 189, 189, 193, 199, 201, 207, 211, 222, 232, 239, 241, 263, 643, 643, 644, 645, 645, 647, 654, 654, 664, 665, 668, 670, 1387, 1387, 1391, 1391, 1392, 1393, 2125, 2136, 2140, 2142, 2150, 2239], "ζ = 1": [35, 43, 48, 53, 55, 61, 70, 82, 85, 86, 95, 96, 98, 105, 111, 116, 116, 120, 136, 138, 143, 146, 154, 159, 162, 166, 166, 170, 182, 182, 182, 188, 189, 202, 204, 207, 211, 212, 232, 239, 242, 261, 643, 643, 644, 645, 646, 647, 654, 654, 664, 665, 668, 670, 1387, 1387, 1392, 1392, 1392, 1392, 2124, 2128, 2130, 2136, 2154, 2240]}, "(0, 0, ζ)": {"ζ = 0": [0, 0, 0, 44, 48, 50, 56, 67, 81, 83, 95, 101, 109, 110, 111, 114, 116, 121, 130, 131, 140, 148, 149, 155, 157, 162, 171, 176, 182, 183, 188, 193, 194, 199, 202, 205, 211, 215, 232, 237, 251, 267, 642, 643, 644, 645, 646, 647, 654, 655, 664, 664, 669, 670, 1387, 1387, 1390, 1390, 1393, 1393, 2127, 2136, 2146, 2147, 2163, 2169], "ζ = 1/4*": [21, 23, 38, 43, 49, 53, 61, 67, 78, 81, 95, 96, 105, 107, 112, 117, 119, 120, 125, 129, 143, 147, 150, 158, 158, 166, 170, 171, 180, 184, 186, 191, 193, 200, 201, 203, 214, 217, 231, 232, 257, 266, 643, 643, 644, 645, 646, 647, 654, 655, 664, 664, 669, 670, 1387, 1387, 1390, 1390, 1393, 1393, 2126, 2136, 2141, 2154, 2164, 2167], "ζ = 1/2": [35, 35, 40, 40, 57, 57, 70, 70, 78, 78, 89, 89, 102, 102, 114, 114, 119, 119, 127, 127, 145, 145, 157, 157, 160, 160, 171, 171, 181, 181, 186, 186, 197, 197, 202, 202, 217, 217, 230, 230, 263, 263, 643, 643, 645, 645, 647, 647, 654, 654, 664, 664, 670, 670, 1387, 1387, 1390, 1390, 1393, 1393, 2129, 2129, 2150, 2150, 2166, 2166]}}, "density_of_states": {"bin_width_cm-1": 200, "percent_of_modes": [51, 12, 0, 18, 0, 0, 9, 0, 0, 0, 8, 1]}, "mean_frequency_cm-1": 530, "mean_frequency_by_element_cm-1": {"Cs": 56, "Sr": 122, "N": 629}, "debye_temperature_of_the_mean_frequency_K": 1018, "widest_gap_cm-1": 724, "branch_groups": [{"branches": 42, "range_cm-1": [0, 268], "kinetic_energy_percent": {"N": 71, "Cs": 14, "Sr": 14}}, {"branches": 8, "range_cm-1": [642, 657], "kinetic_energy_percent": {"N": 100}}, {"branches": 4, "range_cm-1": [663, 671], "kinetic_energy_percent": {"N": 100}}, {"branches": 6, "range_cm-1": [1387, 1393], "kinetic_energy_percent": {"N": 100}}, {"branches": 6, "range_cm-1": [2117, 2240], "kinetic_energy_percent": {"N": 100}}], "zero_point_energy_meV_per_atom": 98.7, "vibrational_free_energy_meV_per_atom": {"50 K": 98, "100 K": 95, "200 K": 80, "298 K": 57, "600 K": -44, "1000 K": -228}, "vibrational_entropy_J_per_K_mol_atoms": {"50 K": 3.4, "100 K": 9.4, "200 K": 18.6, "298 K": 25.2, "600 K": 38.5, "1000 K": 49.7}, "isochoric_heat_capacity_J_per_K_mol_atoms": {"50 K": 5.8, "100 K": 11.2, "200 K": 15.3, "298 K": 17.4, "600 K": 20.7, "1000 K": 22.7}, "isochoric_specific_heat_at_298_K_J_per_g_K": 0.553, "mean_on_site_force_constant_N_per_m": {"Cs": 30, "Sr": 90, "N": 693}, "rms_displacement_along_one_axis_at_298_K_Å": {"Cs": 0.158, "Sr": 0.105, "N": 0.142}, "rms_displacement_along_one_axis_at_0_K_Å": {"Cs": 0.051, "Sr": 0.044, "N": 0.073}, "rms_displacement_by_axis_at_298_K_Å": {"Cs": {"a": 0.17, "b": 0.158, "c": 0.126}, "Sr": {"a": 0.111, "b": 0.096, "c": 0.107}, "N": {"a": 0.154, "b": 0.129, "c": 0.147}}}, "structure": {"cell": {"a": 9.162, "b": 10.19, "c": 9.04, "beta": 120.03}, "sites": [["Cs", "4e", 0, 0.2971, 0.25], ["Sr", "4e", 0, 0.7393, 0.25], ["N", "4a", 0, 0, 0], ["N", "8f", 0.0603, 0.1039, 0.5486], ["N", "8f", 0.1742, 0.4149, 0.6516], ["N", "8f", 0.1964, 0.4854, 0.102], ["N", "8f", 0.2181, 0.3842, 0.053]], "relaxed_in": "r²SCAN", "starting_structure": "a measured one from the Crystallography Open Database"}, "ground_state": {"method": "r²SCAN", "program": "dft", "energy_above_hull_meV_per_atom": 36, "magnetic_order": "none"}, "notes_on_the_results": {"notes": ["For the interpolation, each force constant, apart from the dipoles' part, which is summed by Ewald's method, is shared among its pair's periodic images, with weights that fall as the seventh power of their distance, and the shares are then adjusted to meet Born and Huang's conditions of rotational invariance and zero stress. That leaves the modes at the superlattice's own wavevectors as they were calculated.", "The zone's boundary is listed only where a wave doubles the cell. The softest mode there has 96% of its kinetic energy on Cs. Cs moves furthest.", "The dispersion's lines are in the reciprocal axes of the conventional cell, and run from Γ up to the wave that doubles the primitive cell. A point with * is interpolated, which is least sure for the lowest branches, and can make a real mode imaginary, or an imaginary one real. At ζ = 0 the longitudinal modes have their shift for that direction."]}, "run_times": {"this_property": ["r²SCAN single point (22 atoms, 4×4×4 k-mesh): 21 s on 4 vCPUs (AMD EPYC).", "r²SCAN single point, 160 runs: from 10 s (22 atoms, 4×4×4 k-mesh) to 46 s (44 atoms, 32 k-points) on 16 vCPUs, summing to 61 min.", "r²SCAN DFPT permittivity and Born charges with their ground state (22 atoms, 32 k-points, further k-points of its own for the field's response): 19 s on 16 vCPUs (AMD EPYC).", "phonopy, phonon spectrum and thermal properties from given force constants (22 atoms): 5 s on 4 vCPUs (AMD EPYC).", "phonopy, phonon spectrum and thermal properties from given force constants (22 atoms): 58 s on 1 vCPU (Intel Xeon).", "phonopy, phonon density of states from given force constants (22 atoms): 17 s on 1 vCPU (Intel Xeon).", "phonopy, phonon dispersion from given force constants (22 atoms): 1 s on 1 vCPU (Intel Xeon).", "Together these used 16 vCPU-hours."]}}